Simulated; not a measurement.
{"fragment": "RhCp(CO)2", "formula": "RhC7H5O2", "covered_by": "NH*, 6 in the cell, or 3.8 a nm²", "abbreviations": {"Cp": "cyclopentadienyl, C5H5"}, "face": "Rh(111)", "about": "Part of a network of reactions for the thermal atomic layer deposition of Rh on itself. The slab was cut from the crystal at rev-vdW-DF2's lattice (a = 3.811 Å), and is 6.6 Å thick, with its lowest 50% of atoms held. In rev-vdW-DF2's tests of this slab with Cl, CO and an adatom, a finer k-mesh than the energies' moved an energy of adsorption by up to 0.01 eV (0.6%), a wider cell (where the site was the same) by 0.04 eV (2.1%), and more held layers by 0.06 eV (3.0%), where the percentages are of those energies' mean size. The clean slab has no moment in rev-vdW-DF2, but r²SCAN+rVV10 has a magnetic state that is 3 meV an atom lower, which isn't used.", "method": "Plane-wave PAW DFT in our DFT code. rev-vdW-DF2 made the structures and vibrations, from starts that learned potentials proposed, and r²SCAN+rVV10, optB88-vdW and RPBE are single points on those structures. optB88-vdW is close kin to rev-vdW-DF2, so their agreement shows little. RPBE has no dispersion, so it binds large fragments too weakly, to the slab and to each other. A star marks what is adsorbed. Energies are electronic, with no zero-point energy unless they say so. PET-MAD ran with D3 dispersion. The slab is Rh100, with its lowest 50 atoms held, in a cell of 1.57 nm² by 25 Å, with a dipole correction. Its k-mesh is 2×2 shifted for structures and 3×3 for energies, which are extrapolated from a Gaussian smearing of 0.2 eV. Each energy had a search for lower electronic states. rev-vdW-DF2's also tested for a magnet, and the other methods have spin only where it found one. In a bond or a structure the slab's atoms are marked (s) and the layer's (l), and z is from the slab's highest atom under the layer alone. Atoms count as bonded within 1.22 times the sum of their covalent radii plus 0.1 Å, and hollows of different stacking aren't told apart. Wavenumbers are with the slab held still, so by the reduced mass the stretch of a bond to one of its atoms is too low, by up to about half where that atom is much the lighter. The layer is held still too, so the stretch of a heavy atom's bond to one of its light atoms can be several times too low. The layer's copies are spectators, and whatever the equation names is added to them. Every structure has that same count, which stay whole on the slab but are arranged anew, and its energy is taken against the layer alone, as its own search arranged it, which needn't be the lowest way. What is added can squeeze the spectators into the rest of a small cell, which can cost more than on a wide face at this coverage. Only a metal atom that is added, bare or in a complex, may bond to spectators, and not if one of its ligands is their like. Any other bond to one counts as another species, and so as another step. Whether such a layer would form, or last at a process's temperature, isn't tested here.", "the_layer_alone_in_rev-vdW-DF2": {"copies_by_their_bonds": {"N to 3 Rh": 6}}, "known_errors": ["Against 9 binding energies of H, O and small molecules on Ru, Rh and Ir, derived from measurements, the mean absolute error was 0.33 eV (29% of the mean size) in rev-vdW-DF2, 0.49 (43%) in r²SCAN+rVV10, 0.33 (29%) in optB88-vdW and 0.29 (25%) in RPBE. In rev-vdW-DF2, all of them were too strong. RPBE's error is mostly that of NH₃ and two alkanes, which it binds too weakly or not at all. In rev-vdW-DF2, 7 differences between them of over 0.2 eV (0.61 on average) were 25% off, and 100% had the right sign. So rev-vdW-DF2 missed our pass mark (0.2 eV and 25%, with differences under 50% off and 85% right in sign). Trends between faces are barely tested. No measured case had a halogen, a precursor or a large ligand, or was on Mo or a compound.", "In all 26 whole reactions that were checked against tabulated enthalpies (of metal halides, carbonyls and RuO₄), all four methods put the way from the gaseous precursor to the film too far uphill, by a mean 1.6 to 1.9 eV a molecule (47% to 57% of the mean size). Their spread doesn't show this error, and how it's shared among the steps is unknown.", "That check is of clean faces. Among spectators only two values were checked, water's binding among O on Ru and CO's barrier to burning among O on Rh (with 0.44 of a layer, against the measured 0.5), and the mean absolute error was 0.18 eV (20% of the mean size) in rev-vdW-DF2, 0.33 (37%) in r²SCAN+rVV10, 0.18 (21%) in optB88-vdW and 0.27 (30%) in RPBE. These are too few for a pass.", "A lower arrangement may exist. A fragment that is no step's reactant has seldom had such a start.", "Of 161 random states and tops on covered faces, a search twice as long from another seed found one lower by over 0.1 eV for 29 (18%), by 1.12 eV at most, and only a higher one for 25. It found one for 1 of the 2 that had none.", "In 14 random cases with no spin in the narrower cells, VASP's r²SCAN+rVV10 gave the saddles' heights over their two ends within 0.008 eV of this program's on average (1.0% of their mean size), and 0.04 eV at worst."], "search": "The learned potential PET-MAD relaxed 56 starts, and then 32 changes to the lowest. The starts brought the free molecule down onto the layer or into a hole in it, or took its poses from the clean face, so a lower form may lie behind a barrier. Some were set aside, as it broke up (2 starts). Another learned potential relaxed the lowest again. DFT relaxed 4 of the proposed structures.", "reaction": "RhCp(CO)2(g) → RhCp(CO)2*", "its_energy_eV": {"covered": {"rev-vdW-DF2": -2.87, "r²SCAN+rVV10": -3.35, "optB88-vdW": -2.91, "RPBE": -0.95, "range": "2.40 eV, 95% of their mean size (0.48 eV without RPBE)", "signs": "agree"}, "clean": {"rev-vdW-DF2": -3.17, "r²SCAN+rVV10": -3.64, "optB88-vdW": -3.18, "RPBE": -1.42}}, "rise_from_the_clean_face_eV": {"rev-vdW-DF2": 0.3, "r²SCAN+rVV10": 0.3, "optB88-vdW": 0.27, "RPBE": 0.47, "range": "0.20 eV, 60% of their mean size (0.03 eV without RPBE)", "signs": "agree"}, "entrance": "PET-MAD pressed the molecule through the layer onto the slab and lifted it off in several ways, and DFT relaxed only the highest point of the lowest one or two, with the height of its centre held and springs that keep its bonds from stretching far, which can raise it. A point whose layer then moved by over 0.8 Å is passed over, so the easiest way in may be lower. It lay 3.5 Å from the slab, and at -0.33 eV against the free molecule in rev-vdW-DF2. So no clear barrier over the gas was seen, but the potential may hide one further in.", "in_rev-vdW-DF2": {"bonded": "Rh to 3 Rh; C to 1 Rh (×2)", "bonded_on_the_clean_face": "Rh to 3 Rh; C to 1 Rh (×2)", "bonds_to_the_slab_Å": {"Rh1–Rh(s)": [2.65, 2.74, 2.78], "C12–Rh(s)": [1.94], "C14–Rh(s)": [1.94]}, "own_bonds_Å": {"Rh1–C2": 2.26, "Rh1–C4": 2.27, "C2–C4": 1.43, "Rh1–C6": 2.35, "C4–C6": 1.43, "Rh1–C8": 2.35, "C6–C8": 1.42, "Rh1–C10": 2.27, "C2–C10": 1.43, "C8–C10": 1.43, "Rh1–C12": 2.05, "C12–O13": 1.19, "Rh1–C14": 2.05, "C14–O15": 1.19}, "bader_charge_e": -0.25, "bader_charges_e": {"Rh1": 0.43, "C2": -0.08, "C4": -0.09, "C6": -0.08, "C8": -0.09, "C10": -0.08, "C12": 0.82, "O13": -1.12, "C14": 0.81, "O15": -1.13}, "work_function_eV": {"the_layer_alone": 4.21, "with_it": 4.14}, "wavenumbers_cm-1": "41 52 60 71 89 105 122 133 232 241 246 257 297 364 389 417 464 481 520 549 569 764 782 803 807 813 877 883 987 995 1032 1038 1104 1242 1317 1327 1398 1410 1749 1766 3102 3117 3138 3142 3160", "to_the_nearest_spectators_Å": ["C14–N(l) 3.07", "C14–N(l) 3.25", "O13–N(l) 3.37"], "structure_Å": "Rh1 0.00 0.00 2.22; C2 0.18 0.19 4.46; H3 -0.65 -0.12 5.09; C4 0.37 1.49 3.89; H5 -0.28 2.35 4.03; C6 1.59 1.47 3.13; H7 2.02 2.31 2.59; C8 2.13 0.16 3.20; H9 3.04 -0.19 2.71; C10 1.25 -0.64 4.01; H11 1.37 -1.69 4.25; C12 -0.68 -1.92 2.02; O13 -1.01 -2.71 2.84; C14 -1.93 0.66 2.06; O15 -2.72 0.92 2.91; Rh(s) -0.39 -1.70 0.11; Rh(s) -1.70 0.69 0.13; Rh(s) 1.01 0.69 -0.13; N(l) -4.42 -0.89 1.14; N(l) -1.74 3.78 1.15; N(l) -1.71 -5.55 1.16"}, "doubts": ["Some of these results are doubtful; see the notes after them."], "notes_on_the_results": {"doubts": ["On PET-MAD 7 of 64 starts of RhCp(CO)2* on the clean face broke up, so it may split as it lands. Its state is only the lowest that stayed whole."]}, "run_times": ["a search for a fragment's layers with the learned potential PET-MAD (162 atoms): 2,649 s on 16 vCPUs (AMD EPYC).", "anneals by molecular dynamics, and relaxations with a learned potential, and not DFT (112 atoms): 134 s on one shared H100.", "relaxations with a learned potential, and not DFT, 2 runs (112 to 127 atoms): 1 to 2 s each on one shared H100.", "rev-vdW-DF2 relaxation of a slab in our DFT code, 8 runs (112 to 127 atoms): 78 to 998 s each on 16 vCPUs (AMD EPYC).", "rev-vdW-DF2 single point on a slab in our DFT code, with a search for lower electronic states, 7 runs (112 to 127 atoms): 47 to 1,381 s each on 16 vCPUs (AMD EPYC).", "a search for a fragment's poses with the learned potential PET-MAD (115 atoms): 945 s on 16 vCPUs (AMD EPYC).", "a search for a fragment's poses among spectators with the learned potential PET-MAD, 2 runs (127 atoms): 1,525 to 2,113 s each on 16 vCPUs (AMD EPYC, Intel Xeon).", "r²SCAN+rVV10 single point on a slab in our DFT code, with a search for lower electronic states, 4 runs (112 to 127 atoms): 282 to 664 s each on 16 vCPUs (AMD EPYC).", "optB88-vdW single point on a slab in our DFT code, with a search for lower electronic states, 4 runs (112 to 127 atoms): 104 to 197 s each on 16 vCPUs (AMD EPYC).", "RPBE single point on a slab in our DFT code, with a search for lower electronic states, 4 runs (112 to 127 atoms): 79 to 157 s each on 16 vCPUs (AMD EPYC).", "rev-vdW-DF2 force constants of an adsorbate by finite differences in our DFT code, 3 runs (127 atoms): 1,356 to 1,676 s each on 16 vCPUs (AMD EPYC).", "rev-vdW-DF2 relaxation with a molecule's height held in our DFT code, with the learned potential PET-MAD choosing the steps, 2 runs (127 atoms): 485 to 759 s each on 16 vCPUs (AMD EPYC)."]}